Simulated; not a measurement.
{"formula": "RbIn2TaCl8", "space_group": "P2/m", "property": "band gap", "method": {"name": "HSE06, without phonons or spin–orbit coupling, but for the values that name the coupling", "program": "dft", "known_error": "We have no test on such crystals, and in our tests on other compounds of early transition metals HSE06 was usually wider than the measured gap, mostly an edge of absorption, by 0.4 to 1.0 eV."}, "notes": ["The change that spin–orbit coupling makes to the gap is from HSE06 made self-consistent with it.", "Coordinates of k are in the reciprocal axes of the conventional cell."], "caution": "The crystal's structure or ground state is in some doubt; see the notes after the results.", "values": {"band_gap_eV": 1.51, "gap_type": "indirect", "valence_top_at": "zone-boundary point k = (0, 0.5, 0.5)", "conduction_bottom_at": "zone-boundary point k = (0.5, 0.5, −0.5)", "least_direct_gap_eV": 1.56, "least_direct_gap_at": "zone-boundary point k = (0.5, 0, −0.5)", "band_gap_with_spin_orbit_eV": 1.48, "least_direct_gap_with_spin_orbit_eV": 1.52}, "structure": {"cell": {"a": 5.849, "b": 9.192, "c": 7.212, "beta": 109.49}, "sites": [["Rb", "1a", 0, 0, 0], ["In", "2l", 0.5, 0.2321, 0.5], ["Ta", "1b", 0, 0.5, 0], ["Cl", "2m", 0.418, 0, 0.7225], ["Cl", "2n", 0.4106, 0.5, 0.1887], ["Cl", "4o", 0.0602, 0.3164, 0.788]], "relaxed_in": "r²SCAN+rVV10", "starting_structure": "a calculated one from the Alexandria database"}, "ground_state": {"method": "r²SCAN+rVV10", "program": "dft", "energy_above_hull_meV_per_atom": 88, "band_gap_eV": 1.07, "band_gap_with_spin_orbit_eV": 1.04, "magnetic_order": "none"}, "notes_on_the_results": {"notes": ["The remaining notes are on the crystal's structure and ground state.", "The crystal's strongest bonds, judged by their lengths, formed layers before its relaxation, and now form a three-dimensional network."]}, "run_times": {"this_property": ["HSE06 single point with band energies, 2 runs (12 atoms): 12 s (12 k-points, bands at 3 k-points) and 31 s (40 k-points, bands at 5 k-points) on 16 vCPUs (Intel Xeon).", "HSE06+SOC single point with band energies (12 atoms, 12 k-points, bands at 3 k-points): 30 s on 16 vCPUs (AMD EPYC).", "Together these used 19 vCPU-minutes."]}}